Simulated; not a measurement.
{"formula": "Nb2W3Mo", "space_group": "Imma", "property": "relaxed structure and formation energy", "method": {"name": "r²SCAN", "program": "our DFT code", "known_error": "On alloys and other crystals with few anions or none in our tests, it missed measured formation enthalpies by 0.05 eV per atom and volumes by 1.5% on average. Its competing phases and elements may have used any of our builds. Put on one zero, their energies agreed within 0.13 meV per atom in nine of ten, but about one magnetic run in fifty ended in another state."}, "notes": ["A learned potential took the relaxation's first steps, and DFT finished it. No distortion of lower symmetry was looked for, except any that an order of spins or orbitals brings, so the crystal may be unstable against one.", "The values with spin–orbit coupling rest on a further run, with no atom moved. All the others leave it out. In our tests on six compounds, our DFT code and VASP differed by 0.01 eV per atom on average in the coupling's effect on the formation energy.", "The hull is built from a list of measured and predicted phases of these elements, in the same method. Most of those were relaxed by a learned potential and then loosely by DFT, which in a few left the potential's cell as it was.", "In our tests the cohesive energies of 22 transition metals missed by 0.4 eV per atom on average, and a compound carries its elements' errors in proportion.", "The states at the Fermi level are averaged over about 0.1 eV.", "A label such as Nb1 counts that element's sites, in the structure's order.", "The formation energy is relative to bcc Nb, bcc W and bcc Mo.", "Our list of phases has no other structure of this formula, so none was compared."], "structure": {"cell": {"a": 4.532, "b": 6.411, "c": 13.596}, "sites": [["Nb", "4e", 0, 0.25, 0.1666], ["Nb", "4e", 0, 0.25, 0.5004], ["W", "4a", 0, 0, 0], ["W", "8h", 0, 0.0046, 0.6681], ["Mo", "4e", 0, 0.25, 0.8328]], "relaxed_in": "r²SCAN", "before_relaxation": {"source": "a calculated one from the Alexandria database", "space_group": "Imma", "cell": {"a": 4.554, "b": 6.431, "c": 13.669}, "sites": [["Nb", "4e", 0, 0.25, 0.1666], ["Nb", "4e", 0, 0.25, 0.5004], ["W", "4a", 0, 0, 0], ["W", "8h", 0, 0.0044, 0.668], ["Mo", "4e", 0, 0.25, 0.8327]]}}, "values": {"formation_energy_eV_per_atom": -0.047, "energy_above_hull_meV_per_atom": 39, "cohesive_energy_eV_per_atom": 7.11, "band_gap_eV": 0.0, "states_at_fermi_level_per_eV_per_atom": 0.44, "unenhanced_sommerfeld_coefficient_mJ_per_K2_per_mol_of_atoms": 1.04, "density_g_per_cm3": 14.01, "volume_Å3_per_atom": 16.46, "magnetic_order": "none", "formation_energy_with_spin_orbit_eV_per_atom": -0.035, "band_gap_with_spin_orbit_eV": 0.0, "states_at_fermi_level_with_spin_orbit_per_eV_per_atom": 0.43, "dimensions_of_bonding": 3, "is_polar": false, "nearest_neighbours_Å": {"W–Mo": 2.74, "Nb–W": 2.77}, "neighbours": {"Nb1": "8 W (4 at 2.78 and 4 at 2.79 Å), 4 Nb at 3.21 Å and 2 Mo at 3.21 Å", "Nb2": "8 W (2 at 2.77, 4 at 2.78 and 2 at 2.81 Å), 4 Nb at 3.21 Å and 2 Mo at 3.21 Å", "W1": "6 Nb at 2.78 Å, 2 Mo at 2.78 Å and 6 W (2 at 3.21 and 4 at 3.22 Å)", "W2": "3 Mo (1 at 2.74 and 2 at 2.76 Å), 5 Nb at 2.77 to 2.81 Å and 6 W at 3.15 to 3.26 Å", "Mo": "8 W (2 at 2.74, 4 at 2.76 and 2 at 2.78 Å), 2 Mo at 3.19 Å and 4 Nb at 3.21 Å"}, "lowest_mixture_of_other_formulas": [{"formula": "NbW3", "space_group": "Fm-3m", "share_of_atoms": 0.444, "formation_energy_eV_per_atom": -0.062, "structure_is_by_analogy": true}, {"formula": "Nb3W2Mo3", "space_group": "Immm", "share_of_atoms": 0.444, "formation_energy_eV_per_atom": -0.117, "structure_is_by_analogy": true}, {"formula": "NbW", "space_group": "Fd-3m", "share_of_atoms": 0.111, "formation_energy_eV_per_atom": -0.058, "structure_is_from": "OQMD"}], "energy_above_that_mixture_meV_per_atom": 39}, "notes_on_the_results": {"notes": ["No lower state came from starting with parallel spins."]}, "run_times": {"relaxation_and_ground_state": ["The learned potential PET-MAD, first guess at the structure, which DFT may not use (12 atoms): 10 s on 4 vCPUs (AMD EPYC).", "Our DFT code, r²SCAN single point, 4 runs (12 atoms): from 13 s (160 k-points, light settings) to 22 s (160 k-points, spin-polarised, light settings) on 4 vCPUs, summing to 72 s.", "Our DFT code, r²SCAN single point (12 atoms, 480 k-points): 8 s on 16 vCPUs (AMD EPYC).", "Our DFT code, r²SCAN relaxation (12 atoms, 192 k-points, 6 steps): 12 s on 16 vCPUs (AMD EPYC).", "Our DFT code, r²SCAN single point with band energies (12 atoms, 240 k-points, bands at 194 k-points): 10 s on 16 vCPUs (AMD EPYC).", "Our DFT code, r²SCAN single point with density of states (12 atoms, 135 k-points, 1,080-point k-mesh for the density of states): 11 s on 16 vCPUs (AMD EPYC).", "Our DFT code, r²SCAN+SOC single point with density of states (12 atoms, 135 k-points, 1,080-point k-mesh for the density of states): 34 s on 16 vCPUs (AMD EPYC).", "Together these used 25 vCPU-minutes."]}}